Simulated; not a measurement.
{"formula": "K2AuAsS4", "space_group": "P2_1/m", "property": "Bader charges", "method": {"name": "r²SCAN+rVV10, with Bader's analysis of the density", "program": "our DFT code", "known_error": "In our tests on over 100 crystals, our DFT code's and VASP's mean charges of an element differed by 0.01 e in the median, and by about 0.3 e at most, in perchlorates, where our DFT code's match a calculation with all the electrons."}, "notes": ["Sites are numbered by element in the order of the structure's list, and are given only where an element's atoms differ by 0.05 e or more.", "A Bader charge is not an oxidation state: in a salt it's usually smaller, and in an alloy it also counts how the atoms share the space.", "Our own script averages the atoms' charges, and gives any maximum of the density on a bond between two like atoms of a non-metal or metalloid to those atoms.", "The values leave out spin–orbit coupling."], "caution": "The crystal's structure or ground state is in some doubt; see the notes after the results.", "structure": {"cell": {"a": 6.48, "b": 6.84, "c": 9.457, "beta": 91.64}, "sites": [["K", "2e", 0.1971, 0.25, 0.5352], ["K", "2e", 0.5486, 0.25, 0.1622], ["Au", "2a", 0, 0, 0], ["As", "2e", 0.7183, 0.25, 0.7195], ["S", "2e", 0.4368, 0.25, 0.8319], ["S", "2e", 0.6894, 0.25, 0.4935], ["S", "4f", 0.0985, 0.0159, 0.2349]], "relaxed_in": "r²SCAN+rVV10", "starting_structure": "a calculated one from the Materials Project"}, "values": {"mean_charges_e": {"K": 0.84, "Au": 0.08, "As": 1.18, "S": -0.74}, "charges_of_unlike_sites_e": {"S1": -0.81, "S2": -0.87, "S3": -0.63}, "mean_basin_volumes_Å3": {"K": 21.3, "Au": 28.9, "As": 14.1, "S": 30.9}}, "ground_state": {"method": "r²SCAN+rVV10", "program": "our DFT code", "energy_above_hull_meV_per_atom": 0, "magnetic_order": "none"}, "notes_on_the_results": {"notes": ["The remaining notes are on the crystal's structure and ground state.", "At its size, the gap in r²SCAN+rVV10 is typically 20 to 40% too narrow, by our tests, and can be under half the real one."]}, "run_times": {"this_property": ["Our DFT code, r²SCAN+rVV10 single point with Bader charges (16 atoms, 96 k-points): 14 s on 16 vCPUs (AMD EPYC)."]}}